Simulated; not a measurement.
{"formula": "Cr3SCl7", "space_group": "P3m1", "property": "band gap", "method": {"name": "HSE06, without phonons or spin–orbit coupling", "program": "dft", "known_error": "In our tests on 44 magnetic insulators of 3d metals, HSE06 missed the measured gap, mostly an edge of absorption, by 0.7 eV on average, and was usually too wide."}, "notes": ["The least direct gap is taken within one spin.", "Excitations within a partly filled d shell can absorb light far below this gap.", "The remaining notes are on the crystal's structure and ground state.", "r²SCAN+U+rVV10 can choose the wrong magnetic order, or give one to a crystal that really has none."], "values": {"band_gap_eV": 3.18, "gap_type": "indirect", "valence_top_at": "K", "conduction_bottom_at": "L", "least_direct_gap_eV": 3.33, "least_direct_gap_at": "L", "sizes_of_the_largest_moments_within_atomic_spheres_μB": {"Cr": 2.81, "S": 0.18}}, "structure": {"cell": {"a": 6.896, "c": 5.729}, "sites": [["Cr", "3d", 0.1633, 0.8367, 0], ["S", "1a", 0, 0, 0.2257], ["Cl", "1b", "1/3", "2/3", 0.7543], ["Cl", "3d", 0.4943, 0.5057, 0.2252], ["Cl", "3d", 0.839, 0.161, 0.7657]], "relaxed_in": "r²SCAN+U+rVV10 (U = 1 eV on Cr)", "starting_structure": "a calculated one, made by putting other elements into a structure from the Materials Project or the Crystallography Open Database and relaxing it with the learned potential PET-OMat"}, "ground_state": {"method": "r²SCAN+U+rVV10", "program": "dft", "energy_above_hull_meV_per_atom": 14, "band_gap_eV": 2.15, "magnetic_order": "ferromagnetic"}, "notes_on_the_results": {"notes": ["Both edges belong to the majority spin."]}, "run_times": {"this_property": ["HSE06 single point with band energies (11 atoms, 36 k-points, bands at 2 k-points, spin-polarised): 20 s on 16 vCPUs (AMD EPYC)."]}}